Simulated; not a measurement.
{"formula": "SrWO4", "space_group": "I4_1/a", "property": "a U for most anions' p and metals' d shells, and the gap", "method": {"name": "ACBN0, starting from the crystal as relaxed in r²SCAN", "program": "Octopus 16.4; Quantum ESPRESSO 7.5", "run_in": "PBEsol+U by ACBN0", "as_run": ["Octopus calculated a U, less its J, for each shell below, from its own orbitals and occupations by ACBN0, self-consistently in PBEsol, without spin or spin–orbit coupling and with no atom moved."], "by_quantity": ["band gap: PBEsol with ACBN0's U's"], "in_general": "ACBN0 gives most anions' p shells and most metals' filled or filling d shells a U, from their Hartree–Fock energy, self-consistently in PBEsol without spin–orbit coupling. Its orbitals aren't orthogonalised, which can change gaps by 1 eV. A magnet starts from its ground state's order, and its orbitals' states aren't searched. On 67 crystals, four magnetic, our tests missed measured gaps by 0.5 eV on average, and by up to 2.4. Octopus calculates the U's and the bands, and Quantum ESPRESSO checks the gap with the same U's. Our own scripts read the gaps from them."}, "notes": ["Octopus calculated a U, less its J, for each shell below, from its own orbitals and occupations by ACBN0, self-consistently in PBEsol, without spin or spin–orbit coupling and with no atom moved.", "Hubbard U: W 5d 0.80 and O 2p 7.80 eV. No other shell gets one. A state counts towards a U by its share on that shell, so the U is smaller, often by half, where the shell's band mixes with another.", "The band edges were sought on the k-mesh, and at the ground state's own edges and nearest valleys."], "structure": {"origin_choice": 2, "cell": {"a": 5.431, "c": 11.93}, "sites": [["Sr", "4a", 0, 0.25, 0.125], ["W", "4b", 0, 0.25, 0.625], ["O", "16f", 0.1411, 0.015, 0.7076]], "relaxed_in": "r²SCAN", "starting_structure": "a calculated one from the Materials Project"}, "values": {"band_gap_by_ACBN0_in_eV": 5.61, "mean_U_of_the_most_electronegative_anion's_p_shell_by_ACBN0_in_eV": 7.8}, "notes_on_the_results": {"notes": ["Band gap: those U's give 5.61 eV (Quantum ESPRESSO, which checks it, gives 5.63 eV). It is direct. In plain PBEsol, on the same structure, the gap is 4.50 eV."]}, "run_times": {"this_calculation": ["Octopus, PBEsol ACBN0 self-consistent DFT+U ground state with a second run without U (12 atoms, 32 k-points, 42×32×42 real-space grid): 13 min on 16 vCPUs (AMD EPYC)."]}}